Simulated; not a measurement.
{"material": "amorphous SiO₂/largely crystalline HfO₂ with an oxide layer of 75% In and 25% Mg", "family": "dipole layers between amorphous silica and largely crystalline hafnia", "design": {"dopant": "Mg", "codopant": "In", "share": 75}, "added_cations_1e14_per_cm2": {"In": 5.44, "Mg": 1.81}, "method": "Learned potentials made this structure. NEP89 quenched the two films, and PET-MAD relaxed them, and then, with every mass set to 25 u, melted the middle of the stack at 5000 K, held it at 3200 K for 4.5 ps, cooled it to 1400 K in 9 ps and then to 100 K, and relaxed it. r²SCAN at 500 eV (PAW, Γ point, dipole correction) then relaxed it for up to 12 steps, towards 0.12 eV/Å. Atoms tagged 0 stayed where the potentials put them, and those tagged 2 moved as one body. The undoped stacks' and crystalline oxides' values were calculated beforehand in the DFT code, with the same PAW files. A threshold shift is the vacuum step of a blank, which is the same stack with a layer of HfO₂, less this stack's.", "check_against_measurements": "This method missed its check: for six elements, differences between mean shifts were 0.32 V off, where 0.25 was allowed and predicting no change gives 0.44. That supports a large change's direction, and not its size. The other quantities are unchecked. No measured shift was compared for In.", "limits": "There is no silicon channel, gate metal or fixed charge, and the layer was put at the interface by hand. The potentials have no explicit long-range electrostatics. PET-MAD's energies favour large dipoles more than r²SCAN's do, so it probably exaggerates differences between layers. The slab's free faces can set its gap. The melt's height is fixed by an assumed volume for each oxide, which the added thickness mostly repeats.", "note": "This is one small glass. Its step scatters from glass to glass by 0.6 to 1.2 V, depending on the layer, so only the mean of many is a prediction. A state's shares are as the DFT code divides it among the atoms, and another division would give other shares.", "zero_of_the_shifts": "The blank only adds HfO₂ to HfO₂, which should shift nothing, yet its vacuum step lies 0.26 ± 0.05 V from that of the stack with no layer, for an unknown cause. So the zero of these shifts is unsure by about that much, and those from the blank were mostly more negative than the measured ones.", "threshold_shift_of_all_cells_V": {"mean": -0.276, "standard_error": 0.065, "cells": 128, "mean_from_the_stack_with_no_layer": -0.012}, "r2SCAN": {"vacuum_step_hafnia_less_silica_eV": -2.225, "slab_gap_eV": 3.009, "highest_filled_state_shares": {"O": 0.94, "Si": 0.04, "Hf": 0.0, "In": 0.01, "Mg": 0.01}, "lowest_empty_state_shares": {"O": 0.56, "Si": 0.02, "Hf": 0.07, "In": 0.34, "Mg": 0.01}, "threshold_shift_V": 0.565, "largest_force_left_eV_per_angstrom": 0.082, "dopants": {"In": {"effective_coordination_number": 5.0, "oxygen_bond_angstrom": 2.164, "share_of_its_oxygens_on_Si": 0.36, "share_of_its_oxygens_on_Hf": 0.64}, "Mg": {"effective_coordination_number": 3.41, "oxygen_bond_angstrom": 1.976, "share_of_its_oxygens_on_Si": 0.71, "share_of_its_oxygens_on_Hf": 0.43}}, "Si_O_Si_bridges": 42, "oxygens_on_one_Si": 12, "O_O_bonds": 0}, "structure_from_the_learned_potentials": {"cell_angstrom": [10.5, 10.5, 29.0], "elements": "O O O O O O Si O O O O Si O Si O O O O O O Si Si O O O Si O O Si Si O O Si O O O Si Si O O O Si O Si O Si O O O O O Si Si Si O O Si Si O Si O Si O Si O O O Si O O O Si O Hf Hf O O Hf O Hf Hf O O Hf O O Hf O O O O O Hf Hf Hf O O O O O O Hf O Hf O O O Hf O Hf O Hf Hf Hf O O Hf O O O O O O Hf O O O O O O O O Hf O O O Hf Hf O O Hf Hf O O O O O In O In O O In In Mg In O In O O O Mg O", "tags": "0111001010010010101010111001010000101100101101000110011100100100110111011222112211222222211111112221222212221112211111212111122211211221212221111111111111111111111", "positions_angstrom": [[5.513, 0.102, 5.634], [9.539, 0.701, 9.921], [10.075, 6.571, 12.423], [6.178, 7.026, 10.381], [1.048, 9.253, 6.397], [4.401, 6.578, 8.522], [4.349, 3.599, 9.786], [0.268, 1.223, 5.592], [6.387, 3.188, 13.985], [9.171, 1.807, 7.578], [7.974, 6.078, 5.464], [4.13, 0.409, 13.572], [6.774, 4.021, 6.443], [9.333, 6.546, 8.206], [7.759, 1.675, 11.73], [2.059, 8.61, 8.711], [6.973, 7.531, 12.812], [5.366, 3.629, 8.524], [9.625, 6.562, 9.795], [2.837, 3.448, 9.084], [5.051, 7.708, 9.475], [8.251, 4.642, 6.243], [3.981, 4.851, 10.787], [7.717, 5.122, 11.482], [3.532, 3.904, 13.244], [6.03, 10.327, 8.648], [4.247, 4.987, 6.48], [6.378, 0.223, 10.144], [10.263, 1.562, 8.731], [2.308, 8.69, 10.283], [8.074, 7.434, 7.651], [4.642, 2.486, 6.225], [9.298, 1.867, 5.958], [9.106, 3.44, 5.521], [0.017, 1.046, 12.284], [2.879, 0.58, 6.132], [6.143, 1.33, 11.29], [9.517, 5.036, 15.107], [4.71, 0.629, 8.107], [7.489, 8.835, 5.537], [2.618, 0.688, 13.073], [4.408, 0.924, 6.517], [1.407, 7.533, 10.911], [1.595, 0.93, 11.841], [7.22, 0.104, 7.594], [3.904, 5.203, 12.379], [5.75, 8.758, 8.41], [9.016, 5.047, 7.632], [2.831, 7.26, 6.576], [1.937, 2.377, 11.199], [8.748, 9.64, 12.077], [1.318, 0.357, 6.513], [1.547, 7.996, 7.303], [1.519, 3.516, 10.102], [3.178, 6.511, 13.066], [1.066, 4.938, 10.762], [7.268, 7.373, 6.218], [4.265, 6.544, 6.9], [5.291, 0.653, 12.465], [5.257, 3.793, 6.912], [1.049, 0.831, 8.05], [6.727, 6.305, 11.724], [5.643, 7.14, 6.258], [7.098, 10.354, 5.982], [5.225, 2.565, 10.758], [3.93, 8.419, 10.449], [0.276, 7.023, 7.586], [9.14, 0.552, 11.507], [5.464, 5.676, 12.619], [0.221, 2.994, 9.306], [8.124, 0.929, 5.32], [0.252, 6.38, 10.994], [4.553, 5.57, 15.243], [0.508, 1.86, 23.249], [0.508, 7.115, 23.247], [5.761, 3.014, 23.671], [8.548, 6.363, 14.958], [7.634, 2.824, 15.514], [9.262, 8.265, 23.672], [9.259, 9.7, 22.143], [9.566, 3.236, 18.107], [3.768, 2.448, 18.999], [2.253, 8.263, 23.673], [7.508, 7.117, 23.252], [7.508, 0.611, 21.663], [4.008, 0.611, 21.66], [2.258, 4.449, 22.15], [5.759, 8.264, 23.68], [9.259, 5.823, 23.621], [5.671, 4.894, 20.013], [4.399, 7.664, 18.626], [1.918, 7.262, 19.266], [4.491, 3.444, 14.93], [7.638, 5.613, 19.449], [7.561, 0.083, 19.433], [7.576, 3.773, 18.646], [7.512, 3.337, 21.856], [4.008, 5.862, 21.665], [0.511, 5.854, 21.668], [5.909, 3.34, 16.543], [0.51, 3.328, 21.858], [4.008, 7.113, 23.252], [5.755, 0.573, 23.617], [2.257, 9.698, 22.142], [7.719, 9.518, 17.741], [0.508, 8.578, 21.849], [2.261, 5.821, 23.622], [5.76, 4.454, 22.146], [7.236, 0.822, 15.638], [4.231, 0.492, 19.411], [8.832, 4.398, 16.519], [5.758, 9.702, 22.148], [9.262, 4.452, 22.149], [3.688, 6.194, 19.679], [2.923, 3.369, 16.226], [9.174, 6.832, 18.728], [4.84, 6.715, 16.873], [5.748, 9.792, 20.075], [2.256, 3.01, 23.678], [9.318, 9.713, 20.09], [4.009, 3.336, 21.861], [0.558, 5.364, 15.112], [0.541, 9.9, 17.715], [2.331, 3.592, 18.05], [9.405, 2.008, 16.487], [9.257, 0.57, 23.616], [4.009, 8.585, 21.863], [0.508, 0.604, 21.664], [9.179, 8.816, 15.335], [6.096, 1.485, 18.884], [7.507, 5.863, 21.668], [9.396, 4.588, 20.046], [0.368, 0.425, 19.43], [9.259, 3.012, 23.676], [5.756, 5.822, 23.62], [4.383, 9.422, 14.184], [7.509, 1.867, 23.245], [0.37, 6.006, 19.484], [7.508, 8.585, 21.861], [2.257, 0.568, 23.614], [4.007, 1.863, 23.246], [5.584, 3.397, 18.494], [2.216, 4.735, 20.003], [0.922, 2.23, 18.62], [4.415, 1.334, 14.88], [5.98, 8.077, 15.807], [2.33, 10.155, 19.85], [5.072, 7.463, 13.869], [4.029, 5.021, 18.044], [8.099, 7.551, 16.7], [9.034, 1.491, 19.104], [2.967, 7.445, 16.289], [2.392, 8.789, 17.786], [9.182, 10.495, 16.437], [2.294, 6.091, 14.883], [8.957, 7.989, 13.401], [4.046, 10.226, 17.555], [5.523, 10.216, 16.02], [0.596, 4.726, 17.967], [1.889, 10.156, 10.857], [8.964, 3.788, 14.149], [7.786, 3.625, 12.606], [6.709, 6.329, 17.789]]}, "structure_after_r2SCAN": {"cell_angstrom": [10.5, 10.5, 29.0], "elements": "O O O O O O Si O O O O Si O Si O O O O O O Si Si O O O Si O O Si Si O O Si O O O Si Si O O O Si O Si O Si O O O O O Si Si Si O O Si Si O Si O Si O Si O O O Si O O O Si O Hf Hf O O Hf O Hf Hf O O Hf O O Hf O O O O O Hf Hf Hf O O O O O O Hf O Hf O O O Hf O Hf O Hf Hf Hf O O Hf O O O O O O Hf O O O O O O O O Hf O O O Hf Hf O O Hf Hf O O O O O In O In O O In In Mg In O In O O O Mg O", "tags": "0111001010010010101010111001010000101100101101000110011100100100110111011222112211222222211111112221222212221112211111212111122211211221212221111111111111111111111", "positions_angstrom": [[5.513, 0.102, 5.634], [9.574, 0.67, 9.915], [10.148, 6.493, 12.408], [6.215, 6.998, 10.35], [1.048, 9.253, 6.397], [4.401, 6.578, 8.522], [4.358, 3.57, 9.779], [0.268, 1.223, 5.592], [6.621, 3.064, 13.922], [9.171, 1.807, 7.578], [7.974, 6.078, 5.464], [4.216, 0.325, 13.544], [6.774, 4.021, 6.443], [9.333, 6.546, 8.206], [7.819, 1.638, 11.707], [2.059, 8.61, 8.711], [7.09, 7.452, 12.755], [5.366, 3.629, 8.524], [9.661, 6.571, 9.792], [2.837, 3.448, 9.084], [5.076, 7.696, 9.465], [8.251, 4.642, 6.243], [4.011, 4.82, 10.781], [7.827, 5.076, 11.361], [3.719, 3.818, 13.246], [6.03, 10.327, 8.648], [4.247, 4.987, 6.48], [6.424, 0.21, 10.13], [10.263, 1.562, 8.731], [2.342, 8.669, 10.276], [8.074, 7.434, 7.651], [4.642, 2.486, 6.225], [9.298, 1.867, 5.958], [9.106, 3.44, 5.521], [0.07, 1.011, 12.287], [2.879, 0.58, 6.132], [6.195, 1.318, 11.272], [9.729, 4.934, 15.018], [4.71, 0.629, 8.107], [7.489, 8.835, 5.537], [2.688, 0.633, 13.093], [4.408, 0.924, 6.517], [1.466, 7.497, 10.918], [1.654, 0.898, 11.857], [7.22, 0.104, 7.594], [4.04, 5.127, 12.374], [5.75, 8.758, 8.41], [9.016, 5.047, 7.632], [2.831, 7.26, 6.576], [1.982, 2.349, 11.212], [8.808, 9.613, 12.094], [1.318, 0.357, 6.513], [1.547, 7.996, 7.303], [1.539, 3.483, 10.112], [3.353, 6.432, 13.098], [1.103, 4.912, 10.747], [7.268, 7.373, 6.218], [4.265, 6.544, 6.9], [5.334, 0.605, 12.414], [5.257, 3.793, 6.912], [1.049, 0.831, 8.05], [6.83, 6.245, 11.644], [5.643, 7.14, 6.258], [7.098, 10.354, 5.982], [5.262, 2.548, 10.749], [3.961, 8.404, 10.445], [0.276, 7.023, 7.586], [9.192, 0.519, 11.497], [5.611, 5.57, 12.555], [0.222, 2.973, 9.343], [8.124, 0.929, 5.32], [0.305, 6.348, 10.964], [4.861, 5.443, 15.202], [0.894, 1.651, 23.188], [0.895, 6.906, 23.186], [6.147, 2.804, 23.61], [8.7, 6.22, 14.911], [7.911, 2.675, 15.41], [9.648, 8.056, 23.611], [9.645, 9.491, 22.083], [9.906, 3.057, 17.998], [4.133, 2.256, 18.955], [2.639, 8.053, 23.613], [7.894, 6.907, 23.192], [7.894, 0.402, 21.602], [4.394, 0.402, 21.6], [2.645, 4.24, 22.09], [6.145, 8.055, 23.619], [9.645, 5.613, 23.56], [6.042, 4.693, 19.956], [4.726, 7.492, 18.595], [2.27, 7.053, 19.221], [4.759, 3.343, 14.874], [7.999, 5.422, 19.389], [7.939, -0.1, 19.368], [7.931, 3.592, 18.574], [7.898, 3.128, 21.795], [4.394, 5.653, 21.605], [0.898, 5.644, 21.607], [6.218, 3.173, 16.478], [0.896, 3.119, 21.798], [4.394, 6.904, 23.191], [6.142, 0.364, 23.557], [2.643, 9.489, 22.081], [8.115, 9.344, 17.685], [0.894, 8.368, 21.788], [2.647, 5.611, 23.561], [6.146, 4.244, 22.086], [7.506, 0.673, 15.565], [4.616, 0.303, 19.356], [9.131, 4.231, 16.439], [6.144, 9.492, 22.087], [9.648, 4.242, 22.089], [4.06, 5.986, 19.624], [3.22, 3.256, 16.193], [9.53, 6.634, 18.687], [5.174, 6.568, 16.829], [6.134, 9.597, 20.015], [2.642, 2.801, 23.618], [9.692, 9.532, 20.033], [4.395, 3.127, 21.8], [0.757, 5.309, 15.04], [0.883, 9.729, 17.653], [2.68, 3.394, 18.027], [9.701, 1.84, 16.385], [9.643, 0.361, 23.555], [4.395, 8.375, 21.802], [0.894, 0.394, 21.603], [9.495, 8.66, 15.265], [6.462, 1.298, 18.824], [7.893, 5.654, 21.607], [9.761, 4.392, 19.988], [0.729, 0.242, 19.361], [9.645, 2.803, 23.615], [6.143, 5.613, 23.559], [4.516, 9.326, 14.115], [7.895, 1.658, 23.184], [0.725, 5.801, 19.418], [7.894, 8.375, 21.8], [2.643, 0.359, 23.554], [4.394, 1.654, 23.186], [5.945, 3.207, 18.426], [2.584, 4.537, 19.949], [1.264, 2.035, 18.532], [4.599, 1.226, 14.848], [6.23, 7.988, 15.751], [2.7, 9.953, 19.79], [5.238, 7.37, 13.85], [4.402, 4.846, 17.988], [8.399, 7.411, 16.646], [9.399, 1.307, 19.017], [3.276, 7.279, 16.273], [2.734, 8.62, 17.777], [9.506, 10.335, 16.353], [2.511, 5.988, 14.895], [9.057, 7.923, 13.347], [4.37, 10.073, 17.505], [5.754, 10.111, 15.894], [0.95, 4.534, 17.897], [1.928, 10.128, 10.871], [9.188, 3.704, 14.038], [7.956, 3.602, 12.519], [7.041, 6.187, 17.758]]}, "run_times": ["melt and quench of 2 cells with the learned potential PET-MAD, 64 runs (163 atoms): 2,043 to 5,865 s each on 4 vCPUs (AMD EPYC, Intel Xeon).", "r²SCAN relaxation, 128 runs (163 atoms): 87 to 713 s each on 16 vCPUs (AMD EPYC, Intel Xeon).", "HSE06 single point, 4 runs (163 atoms): 634 to 851 s each on 16 vCPUs (AMD EPYC, Intel Xeon)."]}